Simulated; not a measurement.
{"formula": "Ba2CeBe2As4", "space_group": "C2/m", "property": "effective masses", "method": {"name": "r²SCAN+rVV10 without spin–orbit coupling or phonons, as the bare bands' conductivity masses, averaged over each edge's carriers at 300 K", "program": "The DFT code and BoltzTraP2 26.3.1"}, "notes": ["A carrier's mass is the harmonic mean over directions.", "The distance to the next band is the least at one k-point, among the states within 0.1 eV of the edge.", "A density-of-states mass gives the effective density of states at 300 K, and can lie under the conductivity mass where a band isn't parabolic.", "Values are capped at 50 mₑ. A heavier mass is only rough, and the interpolation's noise can make it far too light.", "Coordinates of k are in the reciprocal axes of the conventional cell.", "The remaining notes are on the crystal's structure and ground state.", "r²SCAN leaves the 4f electron of trivalent Ce at the Fermi level, which can make an insulator a metal. A partly filled 4f shell has several states in r²SCAN, and a calculation can end in one that is up to 0.1 eV per atom above the lowest."], "caution": "Some of these results are doubtful; see the notes after them.", "values": {"electron_mass_mₑ": 22, "electron_masses_by_direction_mₑ": {"along b": 9.3, "at 4° from the normal to the bc plane": "over 50", "at 4° from c": "over 50"}, "electron_density_of_states_mass_mₑ": 13, "effective_density_of_conduction_states_at_300_K_per_cm3": 1.2e+21, "conduction_bottom_at": "Γ", "distance_to_the_next_conduction_band_eV": 0.04, "hole_mass_mₑ": 0.94, "hole_masses_by_direction_mₑ": {"along c": 0.63, "along b": 0.85, "normal to the bc plane": 2.3}, "hole_density_of_states_mass_mₑ": 1.9, "effective_density_of_valence_states_at_300_K_per_cm3": 6.8e+19, "valence_top_at": "near k = (0, 0.23, 0)", "distance_to_the_next_valence_band_eV": 0.28}, "structure": {"cell": {"a": 15.269, "b": 4.102, "c": 7.566, "beta": 110.7}, "sites": [["Ba", "4i", 0.1366, 0, 0.5731], ["Ce", "2a", 0, 0, 0], ["Be", "4i", 0.3253, 0, 0.0216], ["As", "4i", 0.2048, 0, 0.1576], ["As", "4i", 0.4758, 0, 0.2434]], "relaxed_in": "r²SCAN+rVV10", "starting_structure": "a calculated one from the Alexandria database"}, "ground_state": {"method": "r²SCAN+rVV10", "program": "dft", "energy_above_hull_meV_per_atom": 29, "magnetic_order": "none"}, "notes_on_the_results": {"notes": ["Electrons, whose edge lies at Γ: 9.31 mₑ along b, 67 at 4° from the normal to the bc plane and 88 at 4° from c, with a harmonic mean of 22.4. Their density-of-states mass, with all bands and valleys, is 13.3 mₑ. At the edge's own wavevector, the next band lies 0.21 eV higher. Among the states within 0.1 eV of the edge, that vertical distance falls to about 0.04 eV.", "HSE06 puts the conduction bottom at zone-boundary point k = (1, 0, 0), so the electrons' masses may differ from these.", "With spin–orbit coupling the conduction bottom is at a point near k = (0.44, 0, −0.14), so the electrons' masses may differ from these.", "The conduction band may be cerium's 4f, which r²SCAN misplaces.", "The remaining notes are on the crystal's structure and ground state.", "At its size, the gap in r²SCAN+rVV10 is typically 20 to 40% too narrow, by our tests, and can be under half the real one.", "Its Ce comes out tetravalent, with no moment, which is doubtful in a compound without N, O, F or Cl: in our tests Ce was trivalent in all 30 such compounds that had a gap and a measured structure, though most of their formulas ask for that. So the real crystal, if it exists, may have moments on Ce, and then a narrower gap or none, whatever the method's usual error."], "on_the_method": {"known_error": "We have no test on bands as narrow as its electrons', whose masses depend strongly on the functional, and whose real carriers often hop as small polarons."}}, "run_times": {"this_property": ["r²SCAN+rVV10 single point with band energies, 5 runs (9 atoms, 108 k-points): from 13 s (bands at 255 k-points) to 19 s (bands at 72 k-points) on 16 vCPUs (Intel Xeon), summing to 76 s.", "r²SCAN+rVV10 single point with band energies (9 atoms, 108 k-points, bands at 2 k-points): 14 s on 4 vCPUs (Intel Xeon).", "BoltzTraP2, band interpolation and Boltzmann transport (9 atoms, 10 bands, 572 irreducible k-points): 11 s on 4 vCPUs (AMD EPYC).", "Together these used 22 vCPU-minutes."]}}